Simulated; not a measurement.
{"formula": "PmMnO3", "space_group": "Pnma", "property": "Bader charges", "method": {"name": "r²SCAN+U (U = 1.7 eV on Mn), with Bader's analysis of the density", "program": "our DFT code", "known_error": "In our tests on ten compounds of lanthanides with 4f in the core, our DFT code's charge on the lanthanide was 0.03 to 0.08 e higher than VASP's, and no other element's differed by more."}, "notes": ["A Bader charge is not an oxidation state: in a salt it's usually smaller, and in an alloy it also counts how the atoms share the space.", "Our own script averages the atoms' charges, and gives any maximum of the density on a bond between two like atoms of a non-metal or metalloid to those atoms.", "The remaining notes are on the crystal's structure and ground state.", "Pm is calculated as trivalent, with its 4f electrons held in the core, so their moment and levels are left out. Its PAW file is pslibrary's, regenerated with an added f projector that was set by agreement with VASP.", "In our tests on oxides, the gap in r²SCAN with a U missed measured ones by 0.5 eV on average, and was about as often too wide as too narrow.", "r²SCAN+U can choose the wrong magnetic order, or give one to a crystal that really has none."], "values": {"mean_charges_e": {"Pm": 2.21, "Mn": 1.79, "O": -1.33}, "mean_basin_volumes_Å3": {"Pm": 15.2, "Mn": 7.7, "O": 12.3}}, "structure": {"cell": {"a": 5.865, "b": 7.546, "c": 5.397}, "sites": [["Pm", "4c", 0.0751, 0.25, 0.4841], ["Mn", "4a", 0, 0, 0], ["O", "4c", 0.4737, 0.25, 0.5958], ["O", "8d", 0.1807, 0.5475, 0.7113]], "relaxed_in": "r²SCAN+U (U = 1.7 eV on Mn)", "starting_structure": "a calculated one from the Open Quantum Materials Database"}, "ground_state": {"method": "r²SCAN+U", "program": "our DFT code", "energy_above_hull_meV_per_atom": 0, "magnetic_order_without_4f_moments": "ferromagnetic"}, "notes_on_the_results": {"notes": ["The remaining notes are on the crystal's structure and ground state.", "The gap depends on the magnetic order: on the k-points of the final runs in r²SCAN+U, an order with opposed spins at +4.9 meV per Mn has a gap about 1.0 eV wider than the given order's."]}, "run_times": {"this_property": ["Our DFT code, r²SCAN+U single point with Bader charges (20 atoms, 192 k-points, spin-polarised): 20 s on 16 vCPUs (AMD EPYC)."]}}